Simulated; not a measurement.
{"formula": "Sr3Ce2HfN6", "space_group": "C2/m", "property": "band gap", "method": {"name": "HSE06, without phonons or spin–orbit coupling, but for the values that name the coupling", "program": "dft", "known_error": "In our three tests on gaps that end in an empty f level, HSE06 without spin–orbit coupling lay 0 to 1.1 eV above the measured optical gap."}, "notes": ["The change that spin–orbit coupling makes to the gap is from HSE06 made self-consistent with it.", "Coordinates of k are in the reciprocal axes of the conventional cell."], "values": {"band_gap_eV": 1.88, "gap_type": "direct", "valence_top_at": "zone-boundary point k = (0, 1, 0)", "conduction_bottom_at": "zone-boundary point k = (0, 1, 0)", "least_direct_gap_eV": 1.88, "band_gap_with_spin_orbit_eV": 1.84, "least_direct_gap_with_spin_orbit_eV": 1.84}, "structure": {"cell": {"a": 6.126, "b": 10.614, "c": 6.29, "beta": 108.91}, "sites": [["Sr", "2a", 0, 0, 0], ["Sr", "4g", 0, 0.3363, 0], ["Ce", "4h", 0, 0.1669, 0.5], ["Hf", "2d", 0, 0.5, 0.5], ["N", "4i", 0.2512, 0, 0.7035], ["N", "8j", 0.2262, 0.3418, 0.704]], "relaxed_in": "r²SCAN", "starting_structure": "a calculated one from the Alexandria database"}, "ground_state": {"method": "r²SCAN", "program": "dft", "energy_above_hull_meV_per_atom": 21, "band_gap_eV": 1.29, "band_gap_with_spin_orbit_eV": 1.24, "magnetic_order": "none"}, "run_times": {"this_property": ["HSE06 single point with band energies, 2 runs (12 atoms): 21 s (3×3×3 k-mesh, bands at 1 k-point) and 2.2 min (100 k-points, bands at 7 k-points) on 16 vCPUs (Intel Xeon).", "HSE06+SOC single point with band energies (12 atoms, 3×3×3 k-mesh, bands at 1 k-point): 5.6 min on 16 vCPUs (Intel Xeon).", "Together these used 2.2 vCPU-hours."]}}